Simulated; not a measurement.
{"formula": "C10H16Cl5Cu3N4Se2", "space_group": "C2/c", "property": "electric field gradients and quadrupole couplings", "method": {"name": "r²SCAN+rVV10", "program": "dft", "known_error": "In our tests on 74 crystals, 83 quadrupole couplings of various elements lay typically 10% from the measured ones, and within 25% four times in five, though small ones can be far off."}, "notes": ["The gradients are for atoms at rest. Vzz is the tensor's principal value of largest size. A coupling is the size of eQVzz/h, for the isotope's tabulated quadrupole moment Q (Stone, IAEA, INDC(NDS)-0833, 2021). A site's number counts its element's sites in the structure's order.", "Our tests had no ²H, and no ¹⁴N in a molecule. Where water or a CH₃, NH₃ or NH₄ group turns, a measured coupling is an average, and can be far smaller.", "The remaining notes are on the crystal's structure and ground state.", "r²SCAN binds monovalent Cu in halides too weakly against divalent Cu and the metal, by 0.3 to 0.5 eV for each Cu atom in our tests against measurement. So it makes the real CuCl, CuBr and CuI unstable, and halides with less Cu too stable.", "r²SCAN+rVV10 puts Cu's and Ag's filled d levels too high, so such a compound's gap is typically 0.6 to 1.1 eV too narrow, and can close."], "caution": "Some of these results are doubtful; see the notes after them.", "structure": {"cell": {"a": 12.184, "b": 12.176, "c": 13.733, "beta": 108.87}, "sites": [["N", "8f", 0.1527, 0.2237, 0.3014], ["N", "8f", 0.1771, 0.1284, 0.1765], ["H", "8f", 0.0352, 0.2935, 0.3667], ["H", "8f", 0.1222, 0.1839, 0.4378], ["H", "8f", 0.1384, 0.0662, 0.0289], ["H", "8f", 0.1344, 0.0315, 0.6242], ["H", "8f", 0.1827, 0.3169, 0.4349], ["H", "8f", 0.1953, 0.3818, 0.2548], ["H", "8f", 0.2282, 0.2603, 0.0969], ["H", "8f", 0.2294, 0.4819, 0.8822], ["Cu", "4e", 0, 0.7483, 0.25], ["Cu", "8f", 0.0009, 0.4316, 0.9081], ["C", "8f", 0.1212, 0.2561, 0.3909], ["C", "8f", 0.1464, 0.1212, 0.2622], ["C", "8f", 0.1805, 0.0389, 0.1076], ["C", "8f", 0.1881, 0.295, 0.2402], ["C", "8f", 0.2036, 0.2352, 0.162], ["Se", "8f", 0.0994, 0.0067, 0.8141], ["Cl", "4e", 0, 0.502, 0.25], ["Cl", "8f", 0.0062, 0.239, 0.9067], ["Cl", "8f", 0.152, 0.4988, 0.5462]], "relaxed_in": "r²SCAN+rVV10", "starting_structure": "a measured one from the Crystallography Open Database"}, "values": {"sites": {"N1": {"Vzz_1e21_V_per_m2": -4.54, "asymmetry": 0.16, "isotope": "14N", "quadrupole_coupling_size_MHz": 2.24, "highest_NQR_line_MHz": 1.77}, "N2": {"Vzz_1e21_V_per_m2": -4.44, "asymmetry": 0.17, "isotope": "14N", "quadrupole_coupling_size_MHz": 2.19, "highest_NQR_line_MHz": 1.74}, "H1": {"Vzz_1e21_V_per_m2": 2.7, "asymmetry": 0.08, "isotope": "2H", "quadrupole_coupling_size_MHz": 0.186, "highest_NQR_line_MHz": 0.143}, "H2": {"Vzz_1e21_V_per_m2": 2.77, "asymmetry": 0.07, "isotope": "2H", "quadrupole_coupling_size_MHz": 0.191, "highest_NQR_line_MHz": 0.147}, "H3": {"Vzz_1e21_V_per_m2": 2.72, "asymmetry": 0.08, "isotope": "2H", "quadrupole_coupling_size_MHz": 0.188, "highest_NQR_line_MHz": 0.145}, "H4": {"Vzz_1e21_V_per_m2": 2.69, "asymmetry": 0.09, "isotope": "2H", "quadrupole_coupling_size_MHz": 0.186, "highest_NQR_line_MHz": 0.144}, "H5": {"Vzz_1e21_V_per_m2": 2.76, "asymmetry": 0.08, "isotope": "2H", "quadrupole_coupling_size_MHz": 0.191, "highest_NQR_line_MHz": 0.147}, "H6": {"Vzz_1e21_V_per_m2": 2.96, "asymmetry": 0.09, "isotope": "2H", "quadrupole_coupling_size_MHz": 0.205, "highest_NQR_line_MHz": 0.158}, "H7": {"Vzz_1e21_V_per_m2": 2.95, "asymmetry": 0.1, "isotope": "2H", "quadrupole_coupling_size_MHz": 0.204, "highest_NQR_line_MHz": 0.158}, "H8": {"Vzz_1e21_V_per_m2": 2.65, "asymmetry": 0.07, "isotope": "2H", "quadrupole_coupling_size_MHz": 0.183, "highest_NQR_line_MHz": 0.141}, "Cu1": {"Vzz_1e21_V_per_m2": -8.4, "asymmetry": 0.28, "Vzz_axis": "along c (towards a neighbouring Cl)", "isotope": "63Cu", "quadrupole_coupling_size_MHz": 44.7, "highest_NQR_line_MHz": 22.6}, "Cu2": {"Vzz_1e21_V_per_m2": 1.92, "asymmetry": 0.5, "Vzz_axis": "at 78° to its shortest bond (to Cl)", "isotope": "63Cu", "quadrupole_coupling_size_MHz": 10.2, "highest_NQR_line_MHz": 5.32}, "C1": {"Vzz_1e21_V_per_m2": 4.12, "asymmetry": 0.03}, "C2": {"Vzz_1e21_V_per_m2": 0.81, "asymmetry": 0.08}, "C3": {"Vzz_1e21_V_per_m2": 4.17, "asymmetry": 0.03}, "C4": {"Vzz_1e21_V_per_m2": -2.67, "asymmetry": 0.32}, "C5": {"Vzz_1e21_V_per_m2": -2.58, "asymmetry": 0.33}, "Se": {"Vzz_1e21_V_per_m2": -65.9, "asymmetry": 0.3}, "Cl1": {"Vzz_1e21_V_per_m2": 9.51, "asymmetry": 0.41, "isotope": "35Cl", "quadrupole_coupling_size_MHz": 18.8, "highest_NQR_line_MHz": 9.66}, "Cl2": {"Vzz_1e21_V_per_m2": -8.3, "asymmetry": 0.67, "isotope": "35Cl", "quadrupole_coupling_size_MHz": 16.4, "highest_NQR_line_MHz": 8.79}, "Cl3": {"Vzz_1e21_V_per_m2": -8.99, "asymmetry": 0.81, "isotope": "35Cl", "quadrupole_coupling_size_MHz": 17.8, "highest_NQR_line_MHz": 9.81}}}, "ground_state": {"method": "r²SCAN+rVV10", "program": "dft", "energy_above_hull_meV_per_atom": 262, "magnetic_order": "none"}, "notes_on_the_results": {"notes": ["By Löwdin's projections, Cu1's d orbitals hold 9.81 electrons, and dxy + dx²−y² − (dxz + dyz)/2 − dz² is +0.16, with z along the axis of Vzz; Cu2's d orbitals hold 9.86 electrons, and dxy + dx²−y² − (dxz + dyz)/2 − dz² is +0.03, with z along the axis of Vzz. These counts move charge from anions to cations, so they compare only between sites with like neighbours, and to about 0.03 electron. A positive imbalance makes Vzz more positive, but uneven p orbitals, which aren't counted, often outweigh it.", "Where the asymmetry is near 1, Vzz's sign and axis say little."]}, "run_times": {"this_property": ["r²SCAN+rVV10 single point with electric field gradients (80 atoms, 45 k-points): 52 s on 16 vCPUs (AMD EPYC).", "r²SCAN+rVV10 single point (80 atoms, 45 k-points): 69 s on 16 vCPUs (AMD EPYC).", "Together these used 32 vCPU-minutes."]}}